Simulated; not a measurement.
{"material": "Sb(0001) on RuB₂(110) (ruthenium diboride structure)", "family": "metal films on borides", "design": {"metal": "Sb(0001)", "substrate": "RuB2(110)"}, "interface": "Sb(0001) on RuB₂(110) (ruthenium diboride structure)", "metal_structure": "α-arsenic", "model": "A clean film on a clean face, at 0 K. It is strained to a common cell with at least six of its atoms to a layer, and never to a smaller one or a multiple of that, even where the two lattices match, so it usually meets the face at many different sites. The work of adhesion is the work to part them, or twice the metal's surface energy if that is less. The contact angle follows from it by the Young–Dupré equation.", "method": "r²SCAN+rVV10 with PAW at 450 eV, in the DFT code. The learned potential PET-MAD searched for the face's reconstruction and the film's placing, and DFT relaxed the lowest that it found, with the ceramic's lower half held and the film's outer layers rigid. There is no dipole correction. Each material's crystal and surface energy, and an insulator's band edges, were calculated once beforehand, and aren't among this design's timed runs.", "check_against_measurements": {"summary": "The work of adhesion was compared with published wetting, mostly read at second hand (Samsonov 1973, Passerone 2006 and 2007, and others). Nearly all is of liquid drops, whose works were divided by 0.78, the median ratio of the liquids' measured tensions to the calculated surface energies. On 18 pairs, changes were 1.21 J/m² off, against 1.36 for predicting none. All 18 were calculated to wet fully, though 13 were measured at over 90°, perhaps on oxidised faces. Each value is then twice the metal's surface energy, whatever the substrate. With one disputed pair, Cu on TiB₂, the method is no better than predicting no change. The height is unchecked. Those pairs are all on TiB₂, ZrB₂ and HfB₂, so the other borides are unchecked, as are films of Sb, Bi and compounds.", "properties": {"work of adhesion": {"bar": "missed, with an error in a change of 1.21 J/m² where at most 0.45 was allowed, and 55% of signs right where 80% were needed", "least_change_taken_as_resolved": "1.3 J/m²"}}}, "warnings": ["To fit the cell, the film is strained by over 7% in one direction, far more than a thick film would hold. The work to part is that strained film's, while the metal's surface energy, which sets the contact angle and caps the work of adhesion, is the unstrained one."], "work_of_adhesion_J_per_m2": 0.6, "work_to_part_J_per_m2": 1.22, "work_to_part_before_sides_relax_J_per_m2": 1.37, "work_to_part_by_PET_MAD_J_per_m2": 0.88, "given_back_as_sides_relax_J_per_m2": {"film": 0.07, "ceramic": 0.09}, "contact_angle_degrees": 0, "metal_surface_energy_J_per_m2": 0.3, "ceramic_surface_energy_mean_of_both_faces_J_per_m2": 2.53, "first_layer_above_highest_ceramic_atom_angstrom": 2.12, "first_layer_to_nearest_ceramic_atom": {"Sb–B": {"least_angstrom": 2.44, "mean_angstrom": 2.71, "film_atoms": 8, "film_atoms_near_the_least": 5, "near_means_within_angstrom": 0.35}, "Sb–Ru": {"least_angstrom": 2.67, "mean_angstrom": 2.74, "film_atoms": 8, "film_atoms_near_the_least": 8, "near_means_within_angstrom": 0.35}}, "in_the_top_angstrom_of_a_cell_of_the_bare_face": "4 B and 2 Ru", "area_angstrom2": 131.9, "film_principal_strains": [0.0765, -0.0561], "angle_as_laid_between_film_shortest_in_plane_bond_and_face_shortest_repeat_degrees": 26.9, "k_mesh": [3, 2, 1], "crystals": ["RuB₂ is indexed in Pmmn, with a = 2.862 Å, b = 4.634 Å, c = 4.035 Å, as DFT relaxed it. It started from the Crystallography Open Database's entry 1510818, which PET-MAD relaxed first.", "Sb is indexed in R-3m, with a = 4.328 Å, c = 11.344 Å, as DFT relaxed it. It started from the Crystallography Open Database's entry 9009655, which PET-MAD relaxed first."], "structure_relaxed_by_PET_MAD": {"cell_angstrom": [[0.0, 8.07, 0.0], [-16.341, 0.0, 0.0], [0.0, 0.0, 30.281]], "elements": ["B", "B", "B", "B", "B", "B", "B", "B", "B", "B", "B", "B", "Ru", "Ru", "Ru", "Ru", "Ru", "Ru", "Ru", "Ru", "Ru", "Ru", "Ru", "Ru", "B", "B", "B", "B", "B", "B", "B", "B", "B", "B", "B", "B", "B", "B", "B", "B", "B", "B", "B", "B", "B", "B", "B", "B", "Ru", "Ru", "Ru", "Ru", "Ru", "Ru", "Ru", "Ru", "Ru", "Ru", "Ru", "Ru", "B", "B", "B", "B", "B", "B", "B", "B", "B", "B", "B", "B", "B", "B", "B", "B", "B", "B", "B", "B", "B", "B", "B", "B", "Ru", "Ru", "Ru", "Ru", "Ru", "Ru", "Ru", "Ru", "Ru", "Ru", "Ru", "Ru", "B", "B", "B", "B", "B", "B", "B", "B", "B", "B", "B", "B", "B", "B", "B", "B", "B", "B", "B", "B", "B", "B", "B", "B", "Ru", "Ru", "Ru", "Ru", "Ru", "Ru", "Ru", "Ru", "Ru", "Ru", "Ru", "Ru", "B", "B", "B", "B", "B", "B", "B", "B", "B", "B", "B", "B", "Sb", "Sb", "Sb", "Sb", "Sb", "Sb", "Sb", "Sb", "Sb", "Sb", "Sb", "Sb", "Sb", "Sb", "Sb", "Sb", "Sb", "Sb", "Sb", "Sb", "Sb", "Sb", "Sb", "Sb", "Sb", "Sb", "Sb", "Sb", "Sb", "Sb", "Sb", "Sb", "Sb", "Sb", "Sb", "Sb", "Sb", "Sb", "Sb", "Sb", "Sb", "Sb", "Sb", "Sb", "Sb", "Sb", "Sb", "Sb"], "positions_angstrom": [[-1.672, 1.442, 5.5], [-7.119, 1.442, 5.5], [-12.566, 1.442, 5.5], [-1.672, 5.476, 5.5], [-7.119, 5.476, 5.5], [-12.566, 5.476, 5.5], [-4.396, 2.594, 5.5], [-9.843, 2.594, 5.5], [-15.29, 2.594, 5.5], [-4.396, 6.629, 5.5], [-9.843, 6.629, 5.5], [-15.29, 6.629, 5.5], [-2.494, 3.421, 5.904], [-7.941, 3.421, 5.904], [-13.388, 3.421, 5.904], [-2.494, 7.456, 5.904], [-7.941, 7.456, 5.904], [-13.388, 7.456, 5.904], [-5.218, 0.614, 5.906], [-10.665, 0.614, 5.906], [-16.112, 0.614, 5.906], [-5.218, 4.649, 5.906], [-10.665, 4.649, 5.906], [-16.112, 4.649, 5.906], [-0.543, 2.594, 6.182], [-5.989, 2.594, 6.182], [-11.436, 2.594, 6.182], [-0.543, 6.629, 6.182], [-5.989, 6.629, 6.182], [-11.436, 6.629, 6.182], [-3.267, 1.442, 6.18], [-8.714, 1.442, 6.18], [-14.16, 1.442, 6.18], [-3.267, 5.477, 6.18], [-8.714, 5.477, 6.18], [-14.16, 5.477, 6.18], [-0.165, 1.465, 7.791], [-5.612, 1.465, 7.791], [-11.058, 1.465, 7.791], [-0.165, 5.5, 7.791], [-5.612, 5.5, 7.791], [-11.058, 5.5, 7.791], [-2.888, 2.57, 7.791], [-8.335, 2.57, 7.791], [-13.782, 2.57, 7.791], [-2.888, 6.604, 7.791], [-8.335, 6.604, 7.791], [-13.782, 6.604, 7.791], [-0.932, 3.426, 8.297], [-6.379, 3.426, 8.297], [-11.826, 3.426, 8.297], [-0.932, 7.46, 8.297], [-6.379, 7.46, 8.297], [-11.826, 7.46, 8.297], [-3.655, 0.609, 8.296], [-9.101, 0.609, 8.296], [-14.548, 0.609, 8.296], [-3.655, 4.644, 8.296], [-9.101, 4.644, 8.296], [-14.548, 4.644, 8.296], [-4.43, 2.572, 8.753], [-9.877, 2.572, 8.753], [-15.324, 2.572, 8.753], [-4.43, 6.607, 8.753], [-9.877, 6.607, 8.753], [-15.324, 6.607, 8.753], [-1.707, 1.463, 8.753], [-7.154, 1.463, 8.753], [-12.6, 1.463, 8.753], [-1.707, 5.498, 8.753], [-7.154, 5.498, 8.753], [-12.6, 5.498, 8.753], [-4.099, 1.465, 10.232], [-9.542, 1.457, 10.242], [-14.995, 1.461, 10.221], [-4.096, 5.5, 10.228], [-9.553, 5.492, 10.224], [-14.988, 5.496, 10.24], [-1.379, 2.576, 10.226], [-6.822, 2.57, 10.241], [-12.261, 2.569, 10.23], [-1.371, 6.613, 10.237], [-6.82, 6.606, 10.22], [-12.272, 6.601, 10.237], [-4.858, 3.422, 10.701], [-10.307, 3.414, 10.724], [-15.769, 3.418, 10.675], [-4.873, 7.457, 10.687], [-10.324, 7.449, 10.679], [-15.747, 7.455, 10.724], [-2.152, 0.618, 10.678], [-7.586, 0.612, 10.719], [-13.051, 0.611, 10.677], [-2.15, 4.653, 10.698], [-7.605, 4.646, 10.666], [-13.037, 4.643, 10.71], [-2.922, 2.574, 11.192], [-8.367, 2.567, 11.215], [-13.824, 2.565, 11.177], [-2.926, 6.612, 11.193], [-8.378, 6.598, 11.166], [-13.81, 6.601, 11.217], [-0.207, 1.463, 11.177], [-5.64, 1.464, 11.205], [-11.096, 1.456, 11.199], [-0.2, 5.498, 11.197], [-5.655, 5.498, 11.176], [-11.094, 5.49, 11.202], [-2.605, 1.46, 12.731], [-8.067, 1.441, 12.796], [-13.49, 1.449, 12.734], [-2.584, 5.49, 12.76], [-8.042, 5.482, 12.722], [-13.502, 5.48, 12.786], [-5.321, 2.585, 12.764], [-10.734, 2.561, 12.789], [-16.221, 2.565, 12.717], [-5.31, 6.614, 12.745], [-10.766, 6.61, 12.734], [-16.202, 6.613, 12.779], [-3.385, 3.435, 13.201], [-8.804, 3.452, 13.203], [-14.275, 3.4, 13.099], [-3.383, 7.449, 13.134], [-8.804, 7.43, 13.086], [-14.258, 7.479, 13.233], [-0.673, 0.617, 13.13], [-6.09, 0.594, 13.21], [-11.58, 0.618, 13.097], [-0.654, 4.632, 13.137], [-6.113, 4.663, 13.067], [-11.555, 4.635, 13.207], [-1.462, 2.603, 13.451], [-6.9, 2.586, 13.446], [-12.361, 2.586, 13.459], [-1.446, 6.608, 13.496], [-6.915, 6.624, 13.447], [-12.345, 6.64, 13.443], [-4.183, 1.424, 13.446], [-9.624, 1.44, 13.63], [-15.088, 1.436, 13.463], [-4.188, 5.48, 13.468], [-9.627, 5.469, 13.453], [-15.077, 5.468, 13.512], [-18.148, 7.919, 15.585], [-15.896, 12.067, 15.597], [-22.236, 8.15, 15.829], [-19.983, 11.975, 15.82], [-26.314, 8.216, 15.553], [-24.249, 11.862, 15.75], [-30.371, 7.988, 15.858], [-28.227, 12.256, 15.836], [-17.98, 13.441, 17.25], [-16.11, 9.293, 17.312], [-22.151, 13.416, 17.09], [-20.096, 9.429, 17.282], [-26.14, 13.359, 17.393], [-24.293, 9.423, 17.348], [-30.339, 13.529, 17.304], [-28.365, 9.583, 17.206], [-18.077, 11.078, 19.489], [-16.034, 7.043, 19.489], [-22.162, 11.078, 19.489], [-20.119, 7.043, 19.489], [-26.247, 11.078, 19.489], [-24.204, 7.043, 19.489], [-30.332, 11.078, 19.489], [-28.29, 7.043, 19.489], [-18.077, 8.388, 21.0], [-16.034, 12.423, 21.0], [-22.162, 8.388, 21.0], [-20.119, 12.423, 21.0], [-26.247, 8.388, 21.0], [-24.204, 12.423, 21.0], [-30.332, 8.388, 21.0], [-28.29, 12.423, 21.0], [-18.077, 13.768, 23.271], [-16.034, 9.733, 23.271], [-22.162, 13.768, 23.271], [-20.119, 9.733, 23.271], [-26.247, 13.768, 23.271], [-24.204, 9.733, 23.271], [-30.332, 13.768, 23.271], [-28.29, 9.733, 23.271], [-18.077, 11.078, 24.781], [-16.034, 7.043, 24.781], [-22.162, 11.078, 24.781], [-20.119, 7.043, 24.781], [-26.247, 11.078, 24.781], [-24.204, 7.043, 24.781], [-30.332, 11.078, 24.781], [-28.29, 7.043, 24.781]]}, "structure_relaxed_by_DFT": {"cell_angstrom": [[0.0, 8.07, 0.0], [-16.341, 0.0, 0.0], [0.0, 0.0, 30.281]], "elements": ["B", "B", "B", "B", "B", "B", "B", "B", "B", "B", "B", "B", "Ru", "Ru", "Ru", "Ru", "Ru", "Ru", "Ru", "Ru", "Ru", "Ru", "Ru", "Ru", "B", "B", "B", "B", "B", "B", "B", "B", "B", "B", "B", "B", "B", "B", "B", "B", "B", "B", "B", "B", "B", "B", "B", "B", "Ru", "Ru", "Ru", "Ru", "Ru", "Ru", "Ru", "Ru", "Ru", "Ru", "Ru", "Ru", "B", "B", "B", "B", "B", "B", "B", "B", "B", "B", "B", "B", "B", "B", "B", "B", "B", "B", "B", "B", "B", "B", "B", "B", "Ru", "Ru", "Ru", "Ru", "Ru", "Ru", "Ru", "Ru", "Ru", "Ru", "Ru", "Ru", "B", "B", "B", "B", "B", "B", "B", "B", "B", "B", "B", "B", "B", "B", "B", "B", "B", "B", "B", "B", "B", "B", "B", "B", "Ru", "Ru", "Ru", "Ru", "Ru", "Ru", "Ru", "Ru", "Ru", "Ru", "Ru", "Ru", "B", "B", "B", "B", "B", "B", "B", "B", "B", "B", "B", "B", "Sb", "Sb", "Sb", "Sb", "Sb", "Sb", "Sb", "Sb", "Sb", "Sb", "Sb", "Sb", "Sb", "Sb", "Sb", "Sb", "Sb", "Sb", "Sb", "Sb", "Sb", "Sb", "Sb", "Sb", "Sb", "Sb", "Sb", "Sb", "Sb", "Sb", "Sb", "Sb", "Sb", "Sb", "Sb", "Sb", "Sb", "Sb", "Sb", "Sb", "Sb", "Sb", "Sb", "Sb", "Sb", "Sb", "Sb", "Sb"], "positions_angstrom": [[-1.672, 1.442, 5.5], [-7.119, 1.442, 5.5], [-12.566, 1.442, 5.5], [-1.672, 5.476, 5.5], [-7.119, 5.476, 5.5], [-12.566, 5.476, 5.5], [-4.396, 2.594, 5.5], [-9.843, 2.594, 5.5], [-15.29, 2.594, 5.5], [-4.396, 6.629, 5.5], [-9.843, 6.629, 5.5], [-15.29, 6.629, 5.5], [-2.494, 3.421, 5.904], [-7.941, 3.421, 5.904], [-13.388, 3.421, 5.904], [-2.494, 7.456, 5.904], [-7.941, 7.456, 5.904], [-13.388, 7.456, 5.904], [-5.218, 0.614, 5.906], [-10.665, 0.614, 5.906], [-16.112, 0.614, 5.906], [-5.218, 4.649, 5.906], [-10.665, 4.649, 5.906], [-16.112, 4.649, 5.906], [-0.543, 2.594, 6.182], [-5.989, 2.594, 6.182], [-11.436, 2.594, 6.182], [-0.543, 6.629, 6.182], [-5.989, 6.629, 6.182], [-11.436, 6.629, 6.182], [-3.267, 1.442, 6.18], [-8.714, 1.442, 6.18], [-14.16, 1.442, 6.18], [-3.267, 5.477, 6.18], [-8.714, 5.477, 6.18], [-14.16, 5.477, 6.18], [-0.165, 1.465, 7.791], [-5.612, 1.465, 7.791], [-11.058, 1.465, 7.791], [-0.165, 5.5, 7.791], [-5.612, 5.5, 7.791], [-11.058, 5.5, 7.791], [-2.888, 2.57, 7.791], [-8.335, 2.57, 7.791], [-13.782, 2.57, 7.791], [-2.888, 6.604, 7.791], [-8.335, 6.604, 7.791], [-13.782, 6.604, 7.791], [-0.932, 3.426, 8.297], [-6.379, 3.426, 8.297], [-11.826, 3.426, 8.297], [-0.932, 7.46, 8.297], [-6.379, 7.46, 8.297], [-11.826, 7.46, 8.297], [-3.655, 0.609, 8.296], [-9.101, 0.609, 8.296], [-14.548, 0.609, 8.296], [-3.655, 4.644, 8.296], [-9.101, 4.644, 8.296], [-14.548, 4.644, 8.296], [-4.43, 2.572, 8.753], [-9.877, 2.572, 8.753], [-15.324, 2.572, 8.753], [-4.43, 6.607, 8.753], [-9.877, 6.607, 8.753], [-15.324, 6.607, 8.753], [-1.707, 1.463, 8.753], [-7.154, 1.463, 8.753], [-12.6, 1.463, 8.753], [-1.707, 5.498, 8.753], [-7.154, 5.498, 8.753], [-12.6, 5.498, 8.753], [-4.098, 1.464, 10.233], [-9.539, 1.465, 10.234], [-14.992, 1.469, 10.223], [-4.095, 5.504, 10.226], [-9.553, 5.502, 10.224], [-14.984, 5.499, 10.235], [-1.379, 2.564, 10.226], [-6.817, 2.568, 10.236], [-12.264, 2.563, 10.232], [-1.368, 6.602, 10.233], [-6.82, 6.596, 10.221], [-12.275, 6.6, 10.236], [-4.86, 3.428, 10.701], [-10.315, 3.42, 10.716], [-15.778, 3.421, 10.69], [-4.878, 7.455, 10.699], [-10.329, 7.46, 10.691], [-15.752, 7.46, 10.717], [-2.152, 0.605, 10.692], [-7.588, 0.606, 10.71], [-13.051, 0.611, 10.697], [-2.15, 4.647, 10.703], [-7.613, 4.643, 10.681], [-13.039, 4.637, 10.712], [-2.917, 2.561, 11.187], [-8.358, 2.561, 11.196], [-13.818, 2.565, 11.179], [-2.917, 6.604, 11.182], [-8.371, 6.6, 11.161], [-13.809, 6.591, 11.211], [-0.201, 1.463, 11.173], [-5.638, 1.473, 11.192], [-11.085, 1.466, 11.189], [-0.188, 5.505, 11.188], [-5.645, 5.495, 11.174], [-11.093, 5.502, 11.183], [-2.571, 1.445, 12.747], [-8.033, 1.447, 12.771], [-13.459, 1.444, 12.76], [-2.57, 5.476, 12.76], [-8.009, 5.489, 12.728], [-13.48, 5.474, 12.791], [-5.297, 2.586, 12.77], [-10.726, 2.569, 12.778], [-16.185, 2.558, 12.721], [-5.281, 6.598, 12.762], [-10.736, 6.62, 12.734], [-16.178, 6.604, 12.772], [-3.334, 3.418, 13.171], [-8.786, 3.445, 13.152], [-14.251, 3.382, 13.106], [-3.351, 7.429, 13.109], [-8.767, 7.437, 13.094], [-14.227, 7.472, 13.201], [-0.628, 0.613, 13.119], [-6.059, 0.592, 13.176], [-11.527, 0.621, 13.094], [-0.624, 4.628, 13.117], [-6.091, 4.664, 13.061], [-11.503, 4.65, 13.171], [-1.424, 2.59, 13.483], [-6.866, 2.585, 13.468], [-12.331, 2.591, 13.494], [-1.423, 6.604, 13.49], [-6.872, 6.615, 13.496], [-12.313, 6.634, 13.456], [-4.15, 1.424, 13.431], [-9.591, 1.453, 13.58], [-15.048, 1.439, 13.523], [-4.154, 5.476, 13.539], [-9.593, 5.479, 13.454], [-15.044, 5.464, 13.534], [-18.111, 7.956, 15.594], [-15.885, 12.069, 15.572], [-22.234, 8.146, 15.795], [-20.025, 12.07, 15.797], [-26.322, 8.139, 15.549], [-24.165, 11.937, 15.683], [-30.404, 8.038, 15.837], [-28.229, 12.188, 15.788], [-17.966, 13.463, 17.19], [-16.112, 9.355, 17.304], [-22.138, 13.467, 17.164], [-20.097, 9.44, 17.207], [-26.145, 13.4, 17.286], [-24.303, 9.436, 17.236], [-30.31, 13.529, 17.214], [-28.349, 9.525, 17.194], [-18.074, 11.14, 19.424], [-16.031, 7.106, 19.424], [-22.159, 11.14, 19.424], [-20.116, 7.106, 19.424], [-26.244, 11.14, 19.424], [-24.202, 7.106, 19.424], [-30.329, 11.14, 19.424], [-28.287, 7.106, 19.424], [-18.074, 8.45, 20.934], [-16.031, 12.485, 20.934], [-22.159, 8.45, 20.934], [-20.116, 12.485, 20.934], [-26.244, 8.45, 20.934], [-24.202, 12.485, 20.934], [-30.329, 8.45, 20.934], [-28.287, 12.485, 20.934], [-18.074, 13.83, 23.206], [-16.031, 9.795, 23.206], [-22.159, 13.83, 23.206], [-20.117, 9.795, 23.206], [-26.244, 13.83, 23.206], [-24.202, 9.795, 23.206], [-30.329, 13.83, 23.206], [-28.287, 9.795, 23.206], [-18.074, 11.14, 24.716], [-16.031, 7.106, 24.716], [-22.159, 11.14, 24.716], [-20.116, 7.106, 24.716], [-26.244, 11.14, 24.716], [-24.202, 7.106, 24.716], [-30.329, 11.14, 24.716], [-28.287, 7.106, 24.716]]}, "work_of_adhesion_is_capped": "The calculated work to part is larger than the metal's own work of cohesion, so the work of adhesion is the latter. The work to part is the interface's, and a margin of under about 0.1 J/m² doesn't settle which would break first.", "run_times": ["search of a film's placings with PET-MAD (192 atoms): 161 s on 16 vCPUs (AMD EPYC).", "r²SCAN+rVV10 relaxation of a slab, 5 runs (48 to 192 atoms): 41 to 750 s each on 16 vCPUs (AMD EPYC, Intel Xeon)."]}